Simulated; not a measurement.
{"series": "Grain boundaries in SnO2 (rutile): symmetric tilt about [010]", "what_changes": "the tilt angle, which is 0° on (001)", "about": "These values are gathered from the members' own records, and the series may have further members that aren't given here. A pair of members is compared in the methods that have both. The methods disagree on it if two put it in opposite orders, each by more than any stated margin, and it's otherwise too close to tell if one is within that margin. Signs are counted likewise. A percentage is null where the mean size is within the margin. Agreement between methods doesn't show that they're right.", "quantities": [{"quantity": "the boundary's energy, in J/m²", "methods_and_checks": ["DFT at 0 K in the DFT code, on the lowest form that a search with potentials found, but for any that was set aside. r²SCAN relaxed it, and HSE06 and PBEsol are single points, scaled to their own bulk volumes. The boundary has the crystal's own composition. The parted faces keep the boundary's repeat, with no larger reconstruction, and may keep part of the boundary. A larger repeat or a further search may find a weaker cut. Too few measurements could be compared to pass or fail our energies of oxides' boundaries. The mean error of r²SCAN was 0.83 J/m² for 2 loosely measured polycrystals, MgO and Al₂O₃ (45% of their size). Two or three ordered boundaries stood for each."], "members": [{"member": "37°, (102)[010] symmetric tilt boundary", "r²SCAN": 1.473, "HSE06": 1.505, "PBEsol": 1.326}, {"member": "68°, (101)[010] symmetric tilt boundary", "r²SCAN": 0.132, "HSE06": 0.14, "PBEsol": 0.117}, {"member": "90°, (302)[010] symmetric tilt boundary", "note": "Few or none of the search's random starts led straight to this form, so a lower one may well exist.", "r²SCAN": 1.882, "HSE06": 1.886, "PBEsol": 1.656}, {"member": "107°, (201)[010] symmetric tilt boundary", "note": "The grains are distorted even in their middles (an atom's neighbours lie up to 0.16 Å from their places), so the two boundaries interact. ", "r²SCAN": 1.957, "HSE06": 1.986, "PBEsol": 1.742}, {"member": "127°, (301)[010] symmetric tilt boundary", "r²SCAN": 0.371, "HSE06": 0.358, "PBEsol": 0.314}, {"member": "139°, (401)[010] symmetric tilt boundary", "note": "Few or none of the search's random starts led straight to this form, so a lower one may well exist.", "r²SCAN": 1.421, "HSE06": 1.422, "PBEsol": 1.256}], "agreement": {"margin": 0.02, "all methods": {"on_each_member's_sign": {"agree": 6, "disagree": 0}, "on_each_pair's_order": {"agree": 15, "disagree": 0}}, "HSE06 against r²SCAN": {"on_each_member's_sign": {"agree": 6, "disagree": 0}, "on_each_pair's_order": {"agree": 15, "disagree": 0}, "mean_difference": 0.0102, "mean_absolute_difference_as_percent_of_the_mean_size": 1.2, "mean_absolute_difference_in_changes_between_members_as_percent_of_their_mean_size": 2.3}, "PBEsol against r²SCAN": {"on_each_member's_sign": {"agree": 6, "disagree": 0}, "on_each_pair's_order": {"agree": 15, "disagree": 0}, "mean_difference": -0.138, "mean_absolute_difference_as_percent_of_the_mean_size": 11.4, "mean_absolute_difference_in_changes_between_members_as_percent_of_their_mean_size": 11.3}}}, {"quantity": "the work of separation, in J/m²", "methods_and_checks": ["DFT at 0 K in the DFT code, on the lowest form that a search with potentials found, but for any that was set aside. r²SCAN relaxed it, and HSE06 and PBEsol are single points, scaled to their own bulk volumes. The boundary has the crystal's own composition. The parted faces keep the boundary's repeat, with no larger reconstruction, and may keep part of the boundary. A larger repeat or a further search may find a weaker cut. Too few measurements could be compared to pass or fail our energies of oxides' boundaries. The mean error of r²SCAN was 0.83 J/m² for 2 loosely measured polycrystals, MgO and Al₂O₃ (45% of their size). Two or three ordered boundaries stood for each."], "members": [{"member": "37°, (102)[010] symmetric tilt boundary", "r²SCAN": 2.54, "HSE06": 2.26, "PBEsol": 2.33}, {"member": "68°, (101)[010] symmetric tilt boundary", "r²SCAN": 3.35, "HSE06": 3.12, "PBEsol": 3.03}, {"member": "90°, (302)[010] symmetric tilt boundary", "note": "Few or none of the search's random starts led straight to this form, so a lower one may well exist.", "r²SCAN": 1.69, "HSE06": 1.42, "PBEsol": 1.55}, {"member": "107°, (201)[010] symmetric tilt boundary", "note": "The grains are distorted even in their middles (an atom's neighbours lie up to 0.16 Å from their places), so the two boundaries interact. ", "r²SCAN": 1.61, "HSE06": 1.3, "PBEsol": 1.45}, {"member": "127°, (301)[010] symmetric tilt boundary", "r²SCAN": 3.07, "HSE06": 2.78, "PBEsol": 2.74}, {"member": "139°, (401)[010] symmetric tilt boundary", "note": "Few or none of the search's random starts led straight to this form, so a lower one may well exist.", "r²SCAN": 1.95, "HSE06": 1.64, "PBEsol": 1.72}], "agreement": {"margin": 0.04, "all methods": {"on_each_member's_sign": {"agree": 6, "disagree": 0}, "on_each_pair's_order": {"agree": 15, "disagree": 0}}, "HSE06 against r²SCAN": {"on_each_member's_sign": {"agree": 6, "disagree": 0}, "on_each_pair's_order": {"agree": 15, "disagree": 0}, "mean_difference": -0.282, "mean_absolute_difference_as_percent_of_the_mean_size": 11.9, "mean_absolute_difference_in_changes_between_members_as_percent_of_their_mean_size": 3.9}, "PBEsol against r²SCAN": {"on_each_member's_sign": {"agree": 6, "disagree": 0}, "on_each_pair's_order": {"agree": 15, "disagree": 0}, "mean_difference": -0.232, "mean_absolute_difference_as_percent_of_the_mean_size": 9.8, "mean_absolute_difference_in_changes_between_members_as_percent_of_their_mean_size": 10.8}}}, {"quantity": "the excess volume, in Å³/Å²", "methods_and_checks": ["DFT at 0 K in the DFT code, on the lowest form that a search with potentials found, but for any that was set aside. r²SCAN relaxed it, and HSE06 and PBEsol are single points, scaled to their own bulk volumes. The boundary has the crystal's own composition. The parted faces keep the boundary's repeat, with no larger reconstruction, and may keep part of the boundary. A larger repeat or a further search may find a weaker cut. Too few measurements could be compared to pass or fail our energies of oxides' boundaries. The mean error of r²SCAN was 0.83 J/m² for 2 loosely measured polycrystals, MgO and Al₂O₃ (45% of their size). Two or three ordered boundaries stood for each."], "members": [{"member": "37°, (102)[010] symmetric tilt boundary", "r²SCAN": -0.01}, {"member": "68°, (101)[010] symmetric tilt boundary", "r²SCAN": -0.03}, {"member": "90°, (302)[010] symmetric tilt boundary", "note": "Few or none of the search's random starts led straight to this form, so a lower one may well exist.", "r²SCAN": 0.15}, {"member": "107°, (201)[010] symmetric tilt boundary", "note": "The grains are distorted even in their middles (an atom's neighbours lie up to 0.16 Å from their places), so the two boundaries interact. ", "r²SCAN": 0.15}, {"member": "127°, (301)[010] symmetric tilt boundary", "r²SCAN": 0.17}, {"member": "139°, (401)[010] symmetric tilt boundary", "note": "Few or none of the search's random starts led straight to this form, so a lower one may well exist.", "r²SCAN": 0.21}]}]}